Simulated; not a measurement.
{"formula": "C14H12Br2O6Zn", "space_group": "C2/c", "property": "Bader charges", "method": {"name": "r²SCAN+rVV10, with Bader's analysis of the density", "program": "our DFT code", "known_error": "In our tests on over 100 crystals, our DFT code's and VASP's mean charges of an element differed by 0.01 e in the median, and by about 0.3 e at most, in perchlorates, where our DFT code's match a calculation with all the electrons."}, "notes": ["Sites are numbered by element in the order of the structure's list, and are given only where an element's atoms differ by 0.05 e or more.", "A Bader charge is not an oxidation state: in a salt it's usually smaller, and in an alloy it also counts how the atoms share the space.", "Our own script averages the atoms' charges, and gives any maximum of the density on a bond between two like atoms of a non-metal or metalloid to those atoms.", "The remaining notes are on the crystal's structure and ground state.", "In a crystal of molecules, the gap in r²SCAN+rVV10 was typically 35 to 45% narrower than by G₀W₀ in our tests."], "values": {"mean_charges_e": {"Zn": 1.41, "H": 0.28, "C": 0.22, "O": -1.27, "Br": -0.08}, "charges_of_unlike_sites_e": {"H1": 0.67, "H2": 0.64, "H3": 0.09, "H4": 0.09, "H5": 0.09, "H6": 0.08, "C1": 1.66, "C2": -0.01, "C3": -0.02, "C4": 0.02, "C5": -0.02, "C6": -0.13, "C7": 0.01}, "mean_basin_volumes_Å3": {"Zn": 10.2, "H": 4.7, "C": 10.3, "O": 15.5, "Br": 36.0}}, "structure": {"cell": {"a": 26.244, "b": 4.995, "c": 11.915, "beta": 104.89}, "sites": [["Zn", "4e", 0, 0.0543, 0.25], ["H", "8f", 0.0322, 0.2284, 0.5854], ["H", "8f", 0.0442, 0.389, 0.707], ["H", "8f", 0.0617, 0.3544, 0.0878], ["H", "8f", 0.1265, 0.0265, 0.1926], ["H", "8f", 0.1476, 0.4414, 0.8288], ["H", "8f", 0.2118, 0.1001, 0.9301], ["C", "8f", 0.0628, 0.3691, 0.3959], ["C", "8f", 0.0956, 0.3072, 0.0559], ["C", "8f", 0.1013, 0.426, 0.9541], ["C", "8f", 0.1315, 0.1187, 0.1138], ["C", "8f", 0.143, 0.3493, 0.9081], ["C", "8f", 0.1729, 0.0478, 0.0673], ["C", "8f", 0.1791, 0.159, 0.9646], ["O", "8f", 0.0306, 0.2215, 0.6676], ["O", "8f", 0.0332, 0.2497, 0.4468], ["O", "8f", 0.0598, 0.3175, 0.2885], ["Br", "8f", 0.2213, 0.2123, 0.6484]], "relaxed_in": "r²SCAN+rVV10", "starting_structure": "a measured one from the Crystallography Open Database"}, "ground_state": {"method": "r²SCAN+rVV10", "program": "our DFT code", "energy_above_hull_meV_per_atom": 201, "magnetic_order": "none"}, "run_times": {"this_property": ["Our DFT code, r²SCAN+rVV10 single point with Bader charges (70 atoms, 60 k-points): 51 s on 16 vCPUs (Intel Xeon)."]}}